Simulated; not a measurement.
{"formula": "SrCaSmBiO6", "space_group": "P-1", "property": "refractive index and optical absorption", "method": {"name": "r²SCAN by independent particles, moved to HSE06's gap, without excitons, local fields, phonons or spin–orbit coupling", "program": "our DFT code", "known_error": "We have no test with 4f electrons held in the core, and in our tests on 54 other crystals with direct gaps over 1.2 eV, it missed the refractive index measured below the gap by 3% on average."}, "notes": ["If p, d or f levels of Bi form a band edge, spin–orbit coupling mixes them, which can brighten a weak or forbidden transition, though not one that parity forbids. The 4f electrons of Sm are held in the core, so every transition from or to them is missing, and the real crystal can absorb light below these onsets.", "The onsets share the error of HSE06's gap. In our tests on six semiconductors with 4f electrons in the core, HSE06's gap was narrower than the measured one, mostly an edge of absorption, by 0.35 eV on average and by up to 0.6.", "The remaining notes are on the crystal's structure and ground state.", "Sm is calculated as trivalent, with its 4f electrons held in the core, so their moment and levels are left out. Its PAW file is pslibrary's, regenerated with an added f projector that was set by agreement with VASP.", "Sm's empty 4f level may really lie below the conduction band, and narrow the gap.", "The gap in r²SCAN is usually too narrow, unless a real 4f level lies inside it.", "The ground state's values with spin–orbit coupling are our DFT code's without it, plus the changes that VASP finds in r²SCAN, since our DFT code can't add it with our PAW files that hold 4f electrons in the core."], "caution": "The crystal's structure or ground state is in some doubt; see the notes after the results.", "values": {"refractive_index_at_long_wavelengths": 2.0, "electronic_permittivity": 3.99, "refractive_index_at_589_nm": 2.06, "refractive_index_at_589_nm_by_polarisation": {"nearly perpendicular to the ab plane": 2.04, "at 42° from a": 2.05, "at 41° from b": 2.07}, "birefringence_at_long_wavelengths": 0.03, "birefringence_at_589_nm": 0.032, "abbe_number": 23, "onset_of_direct_absorption_at_1_per_μm_eV": 4.06, "onset_above_band_gap_eV": 0.42, "onset_of_direct_absorption_at_10_per_μm_eV": 4.24, "direct_absorption_at_589_nm_per_μm": 0, "efficiency_of_an_ideal_solar_cell_0.5_μm_thick_by_direct_absorption_percent": 0.0}, "structure": {"cell": {"a": 5.832, "b": 6.036, "c": 8.395, "alpha": 90.04, "beta": 89.81, "gamma": 89.88}, "sites": [["Sr", "2i", 0.0113, 0.5526, 0.2481], ["Ca", "2i", 0.4856, 0.0489, 0.251], ["Sm", "1a", 0, 0, 0], ["Sm", "1h", 0.5, 0.5, 0.5], ["Bi", "1b", 0, 0, 0.5], ["Bi", "1e", 0.5, 0.5, 0], ["O", "2i", 0.1234, 0.0366, 0.7365], ["O", "2i", 0.1841, 0.2873, 0.4416], ["O", "2i", 0.2051, 0.3138, 0.046], ["O", "2i", 0.292, 0.8136, 0.4359], ["O", "2i", 0.322, 0.7935, 0.0675], ["O", "2i", 0.4004, 0.5645, 0.7629]], "relaxed_in": "r²SCAN", "starting_structure": "a calculated one from the Materials Project"}, "ground_state": {"method": "r²SCAN", "program": "our DFT code", "energy_above_hull_meV_per_atom": 14, "magnetic_order_without_4f_moments": "none"}, "notes_on_the_results": {"notes": ["Every transition is moved up by 1.02 eV, which makes the least direct gap 3.87 eV, as in HSE06. The band gap in HSE06 is 3.63 eV, and without phonons nothing is absorbed between the two.", "The transition across r²SCAN's least direct gap, at Γ, is weak: its Kane energy 2|p|²/m is 0.07 eV, as a mean over polarisations. The first transition at that point whose mean Kane energy is 1 eV or more lies 0.30 eV higher.", "The polarisations' onsets lie close together: their spread, from where one reaches 1 per μm to where all do, is 0.04 eV.", "Up to 11 eV, the mean ε₂, smoothed by 0.1 eV, has peaks of 4.4 at 4.7 eV and 6.3 at 7.9 eV.", "The remaining notes are on the crystal's structure and ground state.", "Learned potentials relaxed some other structures of this formula and put them higher, and DFT didn't calculate them, so one may still be lower."]}, "run_times": {"this_property": ["Our DFT code, HSE06 single point (20 atoms, 32 k-points): 3.2 min on 16 vCPUs (Intel Xeon).", "Our DFT code, r²SCAN single point with independent-particle optics (20 atoms, 60 k-points, 175 bands, k·p interpolation between the k-points): 71 s on 16 vCPUs (AMD EPYC).", "Our DFT code, r²SCAN single point with independent-particle optics (20 atoms, 60 k-points, 1 k-point for the optics, 63 empty bands): 33 s on 16 vCPUs (Intel Xeon).", "Together these used 79 vCPU-minutes."]}}